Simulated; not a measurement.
{"formula": "Zr3Ir7Si4", "space_group": "C2/m", "property": "electric field gradients and quadrupole couplings", "method": {"name": "r²SCAN", "program": "dft", "known_error": "These runs use's own PAW data, which differ from the ground state's."}, "notes": ["The gradients are for atoms at rest. Vzz is the tensor's principal value of largest size. A coupling is the size of eQVzz/h, for the isotope's tabulated quadrupole moment Q (Stone, IAEA, INDC(NDS)-0833, 2021). A site's number counts its element's sites in the structure's order.", "Spin–orbit coupling is left out, which can move the gradients at and beside Ir. In our tests it moved some heavy elements' by next to nothing, and Bi's in Bi₂Se₃ by over half."], "caution": "Some of these results are doubtful; see the notes after them.", "values": {"sites": {"Zr1": {"Vzz_1e21_V_per_m2": -8.14, "asymmetry": 0.3, "isotope": "91Zr", "quadrupole_coupling_size_MHz": 34.7, "highest_NQR_line_MHz": 10.2}, "Zr2": {"Vzz_1e21_V_per_m2": -1.34, "asymmetry": 0.33, "isotope": "91Zr", "quadrupole_coupling_size_MHz": 5.68, "highest_NQR_line_MHz": 1.67}, "Ir1": {"Vzz_1e21_V_per_m2": -14.2, "asymmetry": 0.7, "Vzz_axis": "towards a neighbouring Si", "isotope": "191Ir", "quadrupole_coupling_size_MHz": 281, "highest_NQR_line_MHz": 151}, "Ir2": {"Vzz_1e21_V_per_m2": -3.58, "asymmetry": 0.53, "Vzz_axis": "along b", "isotope": "191Ir", "quadrupole_coupling_size_MHz": 70.7, "highest_NQR_line_MHz": 37.0}, "Ir3": {"Vzz_1e21_V_per_m2": -15.0, "asymmetry": 0.76, "Vzz_axis": "at 64° to its shortest bond (to Si)", "isotope": "191Ir", "quadrupole_coupling_size_MHz": 297, "highest_NQR_line_MHz": 162}, "Ir4": {"Vzz_1e21_V_per_m2": -14.6, "asymmetry": 0.29, "Vzz_axis": "at 62° to its shortest bond (to Si)", "isotope": "191Ir", "quadrupole_coupling_size_MHz": 288, "highest_NQR_line_MHz": 146}, "Si1": {"Vzz_1e21_V_per_m2": 1.74, "asymmetry": 0.03}, "Si2": {"Vzz_1e21_V_per_m2": -2.63, "asymmetry": 0.1}}}, "structure": {"cell": {"a": 14.677, "b": 3.922, "c": 8.97, "beta": 123.72}, "sites": [["Zr", "2a", 0, 0, 0], ["Zr", "4i", 0.327, 0, 0.3319], ["Ir", "2c", 0, 0, 0.5], ["Ir", "4i", 0.1642, 0, 0.429], ["Ir", "4i", 0.3055, 0, 0.9584], ["Ir", "4i", 0.4928, 0, 0.7202], ["Si", "4i", 0.1133, 0, 0.835], ["Si", "4i", 0.3328, 0, 0.7267]], "relaxed_in": "r²SCAN", "starting_structure": "a guess, made by putting other elements into another crystal's structure, and relaxing or resizing it with learned potentials"}, "ground_state": {"method": "r²SCAN", "program": "dft", "energy_above_hull_meV_per_atom": 0, "magnetic_order": "none"}, "notes_on_the_results": {"notes": ["By Löwdin's projections in the DFT code, Ir1's d orbitals hold 7.99 electrons, and dxy + dx²−y² − (dxz + dyz)/2 − dz² is −0.02, with z along the axis of Vzz; Ir3's d orbitals hold 8.11 electrons, and dxy + dx²−y² − (dxz + dyz)/2 − dz² is +0.05, with z along the axis of Vzz; Ir4's d orbitals hold 8.01 electrons, and dxy + dx²−y² − (dxz + dyz)/2 − dz² is −0.09, with z along the axis of Vzz. These counts move charge from anions to cations, so they compare only between sites with like neighbours, and to about 0.03 electron. A positive imbalance makes Vzz more positive, but uneven p orbitals, which aren't counted, often outweigh it.", "The gradient at Ir1, Ir2, Ir3 and Ir4 is less sure than the known error says.", "At Zr1, Zr2, Si1 and Si2, a coarser mesh of k-points may change the gradient by up to a quarter, or by 0.04 × 10²¹ V/m² where it is small."]}, "run_times": {"this_property": ["r²SCAN single point with electric field gradients (14 atoms, 960 k-points): 45 s on 16 vCPUs (Intel Xeon).", "r²SCAN single point with electric field gradients on a coarser k-mesh as a check (14 atoms, 432 k-points): 56 s on 4 vCPUs (Intel Xeon).", "r²SCAN single point (14 atoms, 432 k-points): 26 s on 16 vCPUs (AMD EPYC).", "Together these used 23 vCPU-minutes."]}}